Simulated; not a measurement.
{"formula": "MgMnF4", "space_group": "P2_1/c", "property": "magnetic ordering temperature, exchange couplings and magnons", "method": {"name": "r²SCAN+U (U = 1.7 eV on Mn) fit to collinear orders' energies, with a classical Monte Carlo", "program": "The DFT code and UppASD 6.0.2", "known_error": "On oxides and fluorides with a U it was mostly too low, and came within a quarter of the measured ordering temperature for 7 of 9 in our first test but only 1 of 11 in a second, where it gave 0.1 to 2 times the measured one, and it was far too high for a ferromagnetic iodide."}, "notes": ["The couplings are from the energies of collinear orders, with the relaxed crystal held. 18 runs were made, in cells of up to 24 atoms. The k-meshes have 32 to 64 points.", "The magnons are from linear spin-wave theory without anisotropy.", "The Curie–Weiss temperature is much rougher than an ordering temperature, and can have the wrong sign where couplings compete.", "A coupling's neighbours are the number of such pairs that an atom of its first site has, on average.", "With the same couplings, quantum spins S would have mean-field and Curie–Weiss temperatures (S + 1)/S times as large as these classical ones.", "With a U the couplings and magnons may still be too strong. Classical spins order too low, which can hide that in the temperature.", "The remaining notes are on the crystal's structure and ground state.", "In our tests on five chlorides and bromides, the gap in r²SCAN with a U was up to 1.5 eV too narrow. We have tested no fluoride, whose gap may be several eV too narrow.", "r²SCAN+U can choose the wrong magnetic order, or give one to a crystal that really has none."], "structure": {"cell": {"a": 5.688, "b": 4.787, "c": 5.672, "beta": 111.6}, "sites": [["Mg", "2a", 0, 0, 0], ["Mn", "2d", 0.5, 0, 0.5], ["F", "4e", 0.1367, 0.2054, 0.3331], ["F", "4e", 0.3374, 0.6767, 0.6328]], "relaxed_in": "r²SCAN+U (U = 1.7 eV on Mn)", "starting_structure": "a calculated one from the Alexandria database"}, "values": {"neel_temperature_K": 21, "mean_field_temperature_K": 36, "curie_weiss_temperature_K": -35, "model_keeps_the_order": true, "magnon_bandwidth_meV": 3.8, "fastest_magnon_speed_km_per_s": 1.6, "slowest_magnon_speed_km_per_s": 0.54, "mean_spins_with_what_they_induce_μB": {"Mn": 5.0}, "chief_couplings": [{"pair": "Mn–Mn", "distance_Å": 3.71, "neighbours": 4, "spins": "opposed", "J_meV": -2.26}, {"pair": "Mn–Mn", "distance_Å": 4.79, "neighbours": 2, "spins": "parallel", "J_meV": -0.01}, {"pair": "Mn–Mn", "distance_Å": 5.67, "neighbours": 2, "spins": "parallel", "J_meV": -0.01}, {"pair": "Mn–Mn", "distance_Å": 5.69, "neighbours": 2, "spins": "opposed", "J_meV": -0.02}, {"pair": "Mn–Mn", "distance_Å": 5.85, "neighbours": 4, "spins": "parallel", "J_meV": 0.04}, {"pair": "Mn–Mn", "distance_Å": 6.39, "neighbours": 2, "spins": "opposed", "J_meV": -0.06}, {"pair": "Mn–Mn", "distance_Å": 7.42, "neighbours": 2, "spins": "parallel", "J_meV": -0.01}]}, "ground_state": {"method": "r²SCAN+U", "program": "dft", "energy_above_hull_meV_per_atom": 7, "magnetic_order": "antiferromagnetic"}, "notes_on_the_results": {"notes": ["They are fitted to E = −Σ J e·e over pairs of unit vectors, so a positive J favours parallel spins. There are 7 couplings, out to 7.4 Å, which take in those of longer bonds. The fit misses the energies by 0.00 meV per spin, where those energies span 9.2 meV per spin.", "All of one atom's couplings add up to: Mn +9.30 meV. In such a sum each counts as positive where it favours this order. In the model, parallel spins lie 9.2 meV per spin above this order, with the structure held.", "In the model this order is stable against every small turn, so no spiral, canting or other order lies lower."]}, "run_times": {"this_property": ["r²SCAN+U single point, 15 runs (spin-polarised): from 16 s (12 atoms, 64 k-points) to 28 s (24 atoms, 36 k-points) on 4 vCPUs (AMD EPYC), summing to 5.6 min.", "r²SCAN+U single point, 3 runs (24 atoms, 32 k-points, spin-polarised): 8 to 10 s each on 16 vCPUs (AMD EPYC), summing to 28 s.", "UppASD, classical Heisenberg Monte Carlo temperature scan with the model's ground state and spin waves (4 spins and 36 couplings per cell, supercells of some thousands of spins): 46 s on 16 vCPUs (Intel Xeon).", "Together these used 42 vCPU-minutes."]}}